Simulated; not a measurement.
{"formula": "Ho3GaS6", "space_group": "Cmc2_1", "property": "band gap", "method": {"name": "HSE06, without phonons or spin–orbit coupling", "program": "our DFT code", "known_error": "In our tests on six semiconductors with 4f electrons in the core, HSE06's gap was narrower than the measured one, mostly an edge of absorption, by 0.35 eV on average and by up to 0.6."}, "notes": ["Real 4f levels can lie within the gap, and absorb light below it.", "Coordinates of k are in the reciprocal axes of the conventional cell.", "The remaining notes are on the crystal's structure and ground state.", "Ho is calculated as trivalent, with its 4f electrons held in the core, so their moment and levels are left out. Its PAW file is pslibrary's, regenerated with an added f projector that was set by agreement with VASP."], "structure": {"cell": {"a": 10.622, "b": 13.193, "c": 6.415}, "sites": [["Ho", "4a", 0, 0.0978, 0], ["Ho", "8b", 0.1848, 0.4006, 0.0896], ["Ga", "4a", 0, 0.299, 0.626], ["S", "4a", 0, 0.2826, 0.275], ["S", "4a", 0, 0.4595, 0.7714], ["S", "8b", 0.1627, 0.0307, 0.2936], ["S", "8b", 0.1656, 0.2325, 0.8054]], "relaxed_in": "r²SCAN", "starting_structure": "a calculated one from the Materials Project"}, "values": {"band_gap_eV": 3.06, "gap_type": "indirect, but nearly direct", "valence_top_at": "Γ", "conduction_bottom_at": "zone-boundary point k = (0, 1, 0)", "least_direct_gap_eV": 3.08, "least_direct_gap_at": "zone-boundary point k = (0, 1, 0)"}, "measured": ["Measured: band gap 3.03 eV (powder, optical absorption edge)."], "ground_state": {"method": "r²SCAN", "program": "our DFT code", "energy_above_hull_meV_per_atom": 0, "band_gap_eV": 2.49, "magnetic_order_without_4f_moments": "none"}, "run_times": {"this_property": ["Our DFT code, HSE06 single point with band energies (20 atoms, 36 k-points, bands at 6 k-points): 7.0 min on 16 vCPUs (AMD EPYC)."]}}